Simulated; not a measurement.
{"pair": "Se–Ir", "atomic_numbers": [34, 77], "series": ["Short-range repulsion between Se and another atom", "Short-range repulsion between Ir and another atom"], "about": "The energy of two neutral atoms as they're pushed together, over that of the separate atoms in the same method. It sets how an ion scatters and slows in plasma etching, sputtering and implantation. Each value is that of the lowest electronic state found with the nuclei at rest. A real collision can be too fast to stay in that state, and can eject electrons, and in a solid the neighbours change the last few eV.", "method": "All-electron calculations in PySCF, spin-unrestricted, with scalar relativity (spin-free X2C), Gaussian nuclei, density fitting and no spin–orbit coupling. The basis is Dyall's uncontracted all-electron triple-zeta one, to which we added even-tempered diffuse functions, and d and f functions in its gaps. It has no counterpoise correction. Of the functionals, r²SCAN is the main one, and only ωB97M-V has a term for dispersion.", "search": "At each distance r²SCAN searched the spins and the numbers of filled σ, π, δ and φ orbitals, in the like double-zeta basis, with real orbitals and the symmetry C2v. It moved one electron at a time, tried the neighbouring distances' configurations and orbitals, and tried opposite spins on the two atoms. The other methods ranked up to twelve of its configurations within 2 eV of its lowest, in that basis. Its own lowest few and each of theirs were then run in the triple-zeta basis, where each method gives its lowest. They all start from r²SCAN's orbitals, so they can miss a state that it puts higher or lacks, as where Hartree–Fock would part the two spins further, or slide into another of the same symmetry. No solution's stability was tested, so one may be a saddle point, and too high. For each free atom, up to eight within 2 eV were run in every method. A d-block atom was also run from every high-spin filling of its s and d orbitals, and of their hybrids. Under about 100 eV, Hartree–Fock then made a like search of its own for the pair, and gives the lower of its two results. MP2 and CCSD(T) weren't run on that search's states.", "correlated_methods": "CCSD(T) is unrestricted MP2 in the triple-zeta basis, plus the difference between CCSD(T) and MP2 in the double-zeta one, without its highest empty orbitals. For the pair it's the lowest over the configurations that are lowest in r²SCAN, ωB97M-V or MP2. A run with an amplitude over 0.6 has broken down, and isn't counted, for the pair or for an atom. CCSD(T) also needs the same Hartree–Fock determinant in both bases. So under 100 eV it isn't given where a jump in the difference between their MP2 correlation energies suggests otherwise, as at about 0.2% of points. MP2 and CCSD(T) correlate the outer 15 of the 111 electrons, and are given only at distances where a gap still lies between those and the rest. In MP2 tests of four heavy pairs that freeze shallow shells, that raised the repulsion by up to 4% at 20 to 110 eV, and by up to 16% at a few eV.", "formulas": "ZBL, Kr–C and Molière aren't calculations of this pair. They're the general screened Coulomb formulas that simulators of sputtering and implantation use, with the last two on Firsov's screening length, as in SDTrimSP's manual (Mutzke et al., report IPP 2019-02).", "numerical_checks": "A sample of 89 pairs was searched again, about twice as widely. Atoms with open d shells are the hardest to search, and there is one such atom in 39 of those pairs, and two in 14. Of the sample's 1845 distances, the second search was over 0.05 eV lower at 5 (at worst by 0.08 eV, for Mg–La at 2.2 Å, or 4% of its energy of 2.11 eV), and the first at 4 (at worst by 0.12 eV, for Br–Zr at 2 Å, or 7.1% of its energy of -1.67 eV). At 24 test geometries of 12 pairs, a much finer grid, exact integrals on the same density, and dropping fewer nearly dependent functions each moved r²SCAN's repulsion by at most 0.004 eV, and at most 0.7%.", "lab_check": "This sort of pair hasn't been checked against measurements, which we have only for pairs of noble gases. Pairs of noble gases missed our check against 26 curves of 14 pairs, which were fitted to the scattering of fast beams between 1954 and 1974, and mostly come from one review (Leonas, Sov. Phys. Usp. 15, 266 (1973)). At the middles of those curves, from 0.4 to 78 eV, r²SCAN's closest approach is off by a mean 5.4% (the mark was 5%, the signed mean is +3.7% and the worst 13%), CCSD(T)'s by 5.4% and the ZBL formula's by 9.7%. In its changes between pairs, of a mean 0.61 Å, r²SCAN is off by 21% (the mark was a third), with the right sign in 219 of the 222 over 0.1 Å.", "doubts": ["All the methods lack spin–orbit coupling, which is strong in Ir. In rough tests of six pairs with W, Pt, Pb or Bi (smeared r²SCAN without spin, in the double-zeta basis), it raised the repulsion by 8 to 48% at 2 to 5 eV, and moved it by up to 5% near 35 eV, and by at most 0.6% over 200 eV. So the last few eV are probably too low, and the free atom's spin needn't be the real one's."], "free_atoms_in_r²SCAN": {"Se": {"spin": 2, "highest_filled_level_eV": -5.98}, "Ir": {"spin": 3, "highest_filled_level_eV": -5.71}}, "energies_eV": [{"distance_Å": 0.35, "r²SCAN": 8953.6, "LDA": 8933.1, "PBE0": 8947.9, "ωB97M-V": 8952.6, "Hartree–Fock": 8957.7, "ZBL": 9871.6, "Kr–C": 8927.1, "Molière": 10158.9}, {"distance_Å": 0.4, "r²SCAN": 6137.3, "LDA": 6120.4, "PBE0": 6133.3, "ωB97M-V": 6137.1, "Hartree–Fock": 6142.6, "ZBL": 6798.4, "Kr–C": 6093.3, "Molière": 7253.1}, {"distance_Å": 0.45, "r²SCAN": 4331.6, "LDA": 4317.4, "PBE0": 4328.7, "ωB97M-V": 4331.8, "Hartree–Fock": 4337.5, "ZBL": 4814.5, "Kr–C": 4271.6, "Molière": 5288.1}, {"distance_Å": 0.5, "r²SCAN": 3095.0, "LDA": 3082.9, "PBE0": 3092.9, "ωB97M-V": 3095.5, "Hartree–Fock": 3101.3, "MP2": 3097.8, "CCSD(T)": 3098.7, "ZBL": 3487.5, "Kr–C": 3061.4, "Molière": 3915.4}, {"distance_Å": 0.6, "r²SCAN": 1617.7, "LDA": 1609.4, "PBE0": 1616.5, "ωB97M-V": 1618.1, "Hartree–Fock": 1620.9, "MP2": 1617.2, "CCSD(T)": 1618.2, "ZBL": 1928.7, "Kr–C": 1657.4, "Molière": 2217.8}, {"distance_Å": 0.7, "r²SCAN": 906.5, "LDA": 900.2, "PBE0": 905.9, "ωB97M-V": 907.0, "Hartree–Fock": 909.7, "MP2": 906.2, "CCSD(T)": 907.1, "ZBL": 1124.4, "Kr–C": 946.3, "Molière": 1295.2}, {"distance_Å": 0.8, "r²SCAN": 539.3, "LDA": 534.0, "PBE0": 539.1, "ωB97M-V": 539.8, "Hartree–Fock": 543.3, "MP2": 539.8, "CCSD(T)": 540.7, "ZBL": 681.7, "Kr–C": 561.3, "Molière": 772.7}, {"distance_Å": 0.9, "r²SCAN": 331.3, "LDA": 326.8, "PBE0": 331.3, "ωB97M-V": 331.9, "Hartree–Fock": 336.0, "MP2": 332.4, "CCSD(T)": 333.3, "ZBL": 426.4, "Kr–C": 342.3, "Molière": 468.4}, {"distance_Å": 1.0, "r²SCAN": 205.6, "LDA": 201.8, "PBE0": 205.9, "ωB97M-V": 206.7, "Hartree–Fock": 210.9, "MP2": 206.7, "CCSD(T)": 207.9, "ZBL": 273.8, "Kr–C": 213.0, "Molière": 287.6}, {"distance_Å": 1.1, "r²SCAN": 127.3, "LDA": 123.9, "PBE0": 127.6, "ωB97M-V": 128.2, "Hartree–Fock": 132.1, "MP2": 127.8, "CCSD(T)": 129.0, "ZBL": 179.8, "Kr–C": 134.6, "Molière": 178.3}, {"distance_Å": 1.2, "r²SCAN": 77.88, "LDA": 74.68, "PBE0": 78.12, "ωB97M-V": 78.71, "Hartree–Fock": 82.97, "MP2": 78.02, "CCSD(T)": 79.24, "ZBL": 120.6, "Kr–C": 86.06, "Molière": 111.5}, {"distance_Å": 1.3, "r²SCAN": 46.82, "LDA": 43.96, "PBE0": 47.06, "ωB97M-V": 47.58, "Hartree–Fock": 51.83, "MP2": 46.68, "CCSD(T)": 47.91, "ZBL": 82.33, "Kr–C": 55.52, "Molière": 70.19}, {"distance_Å": 1.4, "r²SCAN": 27.21, "LDA": 24.59, "PBE0": 27.44, "ωB97M-V": 27.92, "Hartree–Fock": 32.06, "MP2": 26.9, "CCSD(T)": 28.11, "ZBL": 57.18, "Kr–C": 36.08, "Molière": 44.45}, {"distance_Å": 1.5, "r²SCAN": 14.76, "LDA": 12.34, "PBE0": 15.0, "ωB97M-V": 15.43, "Hartree–Fock": 19.5, "MP2": 14.36, "CCSD(T)": 15.52, "ZBL": 40.33, "Kr–C": 23.59, "Molière": 28.3}, {"distance_Å": 1.6, "r²SCAN": 6.888, "LDA": 4.631, "PBE0": 7.143, "ωB97M-V": 7.547, "Hartree–Fock": 11.55, "MP2": 6.466, "CCSD(T)": 7.557, "ZBL": 28.84, "Kr–C": 15.5, "Molière": 18.1}, {"distance_Å": 1.8, "r²SCAN": -0.918, "LDA": -2.926, "PBE0": -0.629, "ωB97M-V": -0.26, "Hartree–Fock": 2.839, "MP2": -1.098, "CCSD(T)": -0.362, "ZBL": 15.29, "Kr–C": 6.772, "Molière": 7.483}, {"distance_Å": 2.0, "r²SCAN": -3.75, "LDA": -5.172, "PBE0": -3.403, "ωB97M-V": -3.042, "Hartree–Fock": -0.274, "MP2": -3.532, "CCSD(T)": -3.063, "ZBL": 8.423, "Kr–C": 2.998, "Molière": 3.133}], "closest_approach": {"about": "The turning point of a head-on collision with that energy in the centre-of-mass frame, by interpolating each method's energies.", "values": [{"energy_eV": 1, "distance_Å": {"r²SCAN": 1.729, "LDA": 1.67, "PBE0": 1.737, "ωB97M-V": 1.75, "Hartree–Fock": 1.877, "MP2": 1.718, "CCSD(T)": 1.746, "ZBL": 2.792, "Kr–C": 2.273, "Molière": 2.266}, "formulas'_errors_in_%_of_r²SCAN's_distance": {"ZBL": 61.5, "Kr–C": 31.5, "Molière": 31.1}, "of_the_methods_but_Hartree–Fock": {"spread_in_%_of_r²SCAN's_distance": 4.6, "against_ZBL": "all stop the atoms closer together"}}, {"energy_eV": 3, "distance_Å": {"r²SCAN": 1.675, "LDA": 1.629, "PBE0": 1.682, "ωB97M-V": 1.691, "Hartree–Fock": 1.794, "MP2": 1.667, "CCSD(T)": 1.689, "ZBL": 2.371, "Kr–C": 2.0, "Molière": 2.01}, "formulas'_errors_in_%_of_r²SCAN's_distance": {"ZBL": 41.5, "Kr–C": 19.4, "Molière": 20.0}, "of_the_methods_but_Hartree–Fock": {"spread_in_%_of_r²SCAN's_distance": 3.7, "against_ZBL": "all stop the atoms closer together"}}, {"energy_eV": 10, "distance_Å": {"r²SCAN": 1.554, "LDA": 1.526, "PBE0": 1.558, "ωB97M-V": 1.563, "Hartree–Fock": 1.625, "MP2": 1.549, "CCSD(T)": 1.564, "ZBL": 1.941, "Kr–C": 1.705, "Molière": 1.734}, "formulas'_errors_in_%_of_r²SCAN's_distance": {"ZBL": 24.9, "Kr–C": 9.7, "Molière": 11.5}, "of_the_methods_but_Hartree–Fock": {"spread_in_%_of_r²SCAN's_distance": 2.5, "against_ZBL": "all stop the atoms closer together"}}, {"energy_eV": 30, "distance_Å": {"r²SCAN": 1.383, "LDA": 1.367, "PBE0": 1.384, "ωB97M-V": 1.387, "Hartree–Fock": 1.414, "MP2": 1.381, "CCSD(T)": 1.388, "ZBL": 1.588, "Kr–C": 1.443, "Molière": 1.487}, "formulas'_errors_in_%_of_r²SCAN's_distance": {"ZBL": 14.9, "Kr–C": 4.4, "Molière": 7.5}, "of_the_methods_but_Hartree–Fock": {"spread_in_%_of_r²SCAN's_distance": 1.5, "against_ZBL": "all stop the atoms closer together"}}, {"energy_eV": 100, "distance_Å": {"r²SCAN": 1.149, "LDA": 1.143, "PBE0": 1.15, "ωB97M-V": 1.151, "Hartree–Fock": 1.16, "MP2": 1.15, "CCSD(T)": 1.153, "ZBL": 1.248, "Kr–C": 1.166, "Molière": 1.223}, "formulas'_errors_in_%_of_r²SCAN's_distance": {"ZBL": 8.6, "Kr–C": 1.5, "Molière": 6.4}, "of_the_methods_but_Hartree–Fock": {"spread_in_%_of_r²SCAN's_distance": 0.9, "against_ZBL": "all stop the atoms closer together"}}, {"energy_eV": 300, "distance_Å": {"r²SCAN": 0.921, "LDA": 0.918, "PBE0": 0.921, "ωB97M-V": 0.921, "Hartree–Fock": 0.924, "MP2": 0.921, "CCSD(T)": 0.922, "ZBL": 0.979, "Kr–C": 0.927, "Molière": 0.991}, "formulas'_errors_in_%_of_r²SCAN's_distance": {"ZBL": 6.3, "Kr–C": 0.7, "Molière": 7.7}, "of_the_methods_but_Hartree–Fock": {"spread_in_%_of_r²SCAN's_distance": 0.5, "against_ZBL": "all stop the atoms closer together"}}, {"energy_eV": 1000, "distance_Å": {"r²SCAN": 0.682, "LDA": 0.681, "PBE0": 0.682, "ωB97M-V": 0.682, "Hartree–Fock": 0.683, "MP2": 0.682, "CCSD(T)": 0.682, "ZBL": 0.723, "Kr–C": 0.69, "Molière": 0.75}, "formulas'_errors_in_%_of_r²SCAN's_distance": {"ZBL": 6.0, "Kr–C": 1.1, "Molière": 9.9}, "of_the_methods_but_Hartree–Fock": {"spread_in_%_of_r²SCAN's_distance": 0.2, "against_ZBL": "all stop the atoms closer together"}}, {"energy_eV": 3000, "distance_Å": {"r²SCAN": 0.505, "LDA": 0.504, "PBE0": 0.505, "ωB97M-V": 0.505, "Hartree–Fock": 0.505, "MP2": 0.505, "CCSD(T)": 0.505, "ZBL": 0.524, "Kr–C": 0.503, "Molière": 0.546}, "formulas'_errors_in_%_of_r²SCAN's_distance": {"ZBL": 3.9, "Kr–C": -0.3, "Molière": 8.2}, "of_the_methods_but_Hartree–Fock": {"spread_in_%_of_r²SCAN's_distance": 0.1, "against_ZBL": "all stop the atoms closer together"}}]}, "momentum_transfer_cross_section": {"about": "The classical scattering integral of 1 − cos θ over the impact area, at that energy in the centre-of-mass frame, by our own quadrature. A calculated curve counts only where it's positive, so the pair's attraction is left out. The nuclear stopping is the energy that the moving atom loses to one at rest, integrated over the impact area, and so is that area times half its loss in a head-on collision. It's for the elements' mean masses, and leaves out electronic stopping.", "values": [{"energy_eV": 100, "area_Å²": {"r²SCAN": 4.71, "LDA": 4.65, "PBE0": 4.72, "ωB97M-V": 4.73, "Hartree–Fock": 4.81, "MP2": 4.71, "CCSD(T)": 4.74, "ZBL": 5.65, "Kr–C": 4.86, "Molière": 5.28}, "formulas'_errors_in_%_of_r²SCAN's_area": {"ZBL": 19.8, "Kr–C": 3.1, "Molière": 12.0}, "nuclear_stopping": {"Se on Ir": {"energy_in_the_laboratory_eV": 141, "eV_Å²": {"r²SCAN": 274.0, "ZBL": 329.0}}, "Ir on Se": {"energy_in_the_laboratory_eV": 343, "eV_Å²": {"r²SCAN": 668.0, "ZBL": 800.0}}}}, {"energy_eV": 300, "area_Å²": {"r²SCAN": 3.13, "LDA": 3.11, "PBE0": 3.13, "ωB97M-V": 3.14, "Hartree–Fock": 3.16, "MP2": 3.14, "CCSD(T)": 3.15, "ZBL": 3.54, "Kr–C": 3.16, "Molière": 3.55}, "formulas'_errors_in_%_of_r²SCAN's_area": {"ZBL": 12.9, "Kr–C": 0.8, "Molière": 13.5}, "nuclear_stopping": {"Se on Ir": {"energy_in_the_laboratory_eV": 423, "eV_Å²": {"r²SCAN": 547.0, "ZBL": 618.0}}, "Ir on Se": {"energy_in_the_laboratory_eV": 1030, "eV_Å²": {"r²SCAN": 1330.0, "ZBL": 1500.0}}}}, {"energy_eV": 1000, "area_Å²": {"r²SCAN": 1.78, "LDA": 1.77, "PBE0": 1.78, "ωB97M-V": 1.78, "Hartree–Fock": 1.78, "MP2": 1.78, "CCSD(T)": 1.78, "ZBL": 1.99, "Kr–C": 1.81, "Molière": 2.12}, "formulas'_errors_in_%_of_r²SCAN's_area": {"ZBL": 11.7, "Kr–C": 1.6, "Molière": 18.8}, "nuclear_stopping": {"Se on Ir": {"energy_in_the_laboratory_eV": 1411, "eV_Å²": {"r²SCAN": 1040.0, "ZBL": 1160.0}}, "Ir on Se": {"energy_in_the_laboratory_eV": 3434, "eV_Å²": {"r²SCAN": 2530.0, "ZBL": 2820.0}}}}, {"energy_eV": 3000, "area_Å²": {"r²SCAN": 0.991, "LDA": 0.988, "PBE0": 0.99, "ωB97M-V": 0.991, "Hartree–Fock": 0.991, "MP2": 0.99, "CCSD(T)": 0.99, "ZBL": 1.09, "Kr–C": 0.999, "Molière": 1.19}, "formulas'_errors_in_%_of_r²SCAN's_area": {"ZBL": 9.9, "Kr–C": 0.8, "Molière": 19.6}, "nuclear_stopping": {"Se on Ir": {"energy_in_the_laboratory_eV": 4233, "eV_Å²": {"r²SCAN": 1730.0, "ZBL": 1900.0}}, "Ir on Se": {"energy_in_the_laboratory_eV": 10302, "eV_Å²": {"r²SCAN": 4210.0, "ZBL": 4630.0}}}}]}, "electronic_states": {"about": "In r²SCAN. The screening is the energy as a share of the bare nuclei's repulsion. The spin is the excess of electrons with one spin over those with the other, or 2S. Where S² is well over S(S + 1), the determinant mixes several spin states, and its spin needn't be the true ground state's. Other methods' spins are given where their lowest configuration's differs. A dipole is positive if the second atom's end is. The next configuration's energy is over the lowest's, and is given only where one that was run lies within 1 eV. It has to differ in its numbers of σ, π, δ or φ electrons, or of doubly filled orbitals.", "values": [{"distance_Å": 0.35, "screening": 0.0831, "electrons": "40 σ, 47 π, 20 δ, 4 φ", "spin": 1, "S²": 0.79, "highest_filled_level_eV": -3.48, "dipole_D": -2.38, "starts_tried": 13}, {"distance_Å": 0.4, "screening": 0.0651, "electrons": "40 σ, 47 π, 20 δ, 4 φ", "spin": 1, "S²": 0.77, "highest_filled_level_eV": -4.04, "dipole_D": -1.14, "next_configuration_eV": 0.67, "starts_tried": 11}, {"distance_Å": 0.45, "screening": 0.0517, "electrons": "40 σ, 47 π, 20 δ, 4 φ", "spin": 1, "S²": 0.77, "highest_filled_level_eV": -4.69, "dipole_D": -2.35, "starts_tried": 12}, {"distance_Å": 0.5, "screening": 0.041, "electrons": "40 σ, 47 π, 20 δ, 4 φ", "spin": 1, "S²": 0.76, "highest_filled_level_eV": -4.49, "dipole_D": -4.15, "starts_tried": 10}, {"distance_Å": 0.6, "screening": 0.0257, "electrons": "40 σ, 47 π, 20 δ, 4 φ", "spin": 1, "S²": 0.76, "highest_filled_level_eV": -4.39, "dipole_D": -3.21, "starts_tried": 10}, {"distance_Å": 0.7, "screening": 0.0168, "electrons": "40 σ, 47 π, 20 δ, 4 φ", "spin": 1, "S²": 0.76, "highest_filled_level_eV": -4.55, "dipole_D": -2.63, "starts_tried": 8}, {"distance_Å": 0.8, "screening": 0.0114, "electrons": "40 σ, 47 π, 20 δ, 4 φ", "spin": 1, "S²": 0.75, "highest_filled_level_eV": -4.79, "dipole_D": -2.01, "starts_tried": 6}, {"distance_Å": 0.9, "screening": 0.00791, "electrons": "40 σ, 47 π, 20 δ, 4 φ", "spin": 1, "S²": 0.75, "highest_filled_level_eV": -4.86, "dipole_D": -1.1, "starts_tried": 11}, {"distance_Å": 1.0, "screening": 0.00545, "electrons": "41 σ, 46 π, 20 δ, 4 φ", "spin": 3, "S²": 3.76, "highest_filled_level_eV": -5.02, "dipole_D": -1.95, "next_configuration_eV": 0.82, "starts_tried": 13}, {"distance_Å": 1.1, "screening": 0.00371, "electrons": "41 σ, 46 π, 20 δ, 4 φ", "spin": 3, "S²": 3.76, "highest_filled_level_eV": -4.95, "dipole_D": -1.29, "spin_in_other_methods": {"LDA": 1}, "next_configuration_eV": 0.29, "starts_tried": 12}, {"distance_Å": 1.2, "screening": 0.00248, "electrons": "42 σ, 45 π, 20 δ, 4 φ", "spin": 1, "S²": 0.76, "highest_filled_level_eV": -4.4, "dipole_D": -1.15, "spin_in_other_methods": {"Hartree–Fock": 3}, "next_configuration_eV": 0.84, "starts_tried": 25}, {"distance_Å": 1.3, "screening": 0.00161, "electrons": "42 σ, 45 π, 20 δ, 4 φ", "spin": 1, "S²": 0.76, "highest_filled_level_eV": -4.31, "dipole_D": -0.64, "starts_tried": 31}, {"distance_Å": 1.4, "screening": 0.00101, "electrons": "42 σ, 45 π, 20 δ, 4 φ", "spin": 1, "S²": 0.76, "highest_filled_level_eV": -4.32, "dipole_D": -0.32, "starts_tried": 31}, {"distance_Å": 1.5, "screening": 0.000587, "electrons": "42 σ, 45 π, 20 δ, 4 φ", "spin": 1, "S²": 0.76, "highest_filled_level_eV": -4.42, "dipole_D": -0.13, "starts_tried": 31}, {"distance_Å": 1.6, "screening": 0.000292, "electrons": "42 σ, 45 π, 20 δ, 4 φ", "spin": 1, "S²": 0.76, "highest_filled_level_eV": -4.58, "dipole_D": 0.0, "next_configuration_eV": 0.95, "starts_tried": 31}, {"distance_Å": 1.8, "screening": -4.38e-05, "electrons": "42 σ, 45 π, 20 δ, 4 φ", "spin": 1, "S²": 0.77, "highest_filled_level_eV": -4.99, "dipole_D": 0.22, "spin_in_other_methods": {"Hartree–Fock": 3}, "next_configuration_eV": 0.16, "starts_tried": 37}, {"distance_Å": 2.0, "screening": -0.000199, "electrons": "42 σ, 46 π, 19 δ, 4 φ", "spin": 3, "S²": 3.78, "highest_filled_level_eV": -5.75, "dipole_D": 1.39, "spin_in_other_methods": {"LDA": 1, "MP2": 1}, "next_configuration_eV": 0.41, "starts_tried": 38}]}, "convergence_with_the_basis": [{"distance_Å": 0.5, "r²SCAN_eV": {"double_zeta": 3121.4, "triple_zeta": 3095.0, "quadruple_zeta": 3090.5}, "triple_over_quadruple_in_%": 0.1}, {"distance_Å": 0.9, "r²SCAN_eV": {"double_zeta": 334.6, "triple_zeta": 331.3, "quadruple_zeta": 329.3}, "triple_over_quadruple_in_%": 0.6}, {"distance_Å": 1.4, "r²SCAN_eV": {"double_zeta": 27.69, "triple_zeta": 27.21, "quadruple_zeta": 27.04}, "triple_over_quadruple_in_%": 0.6}, {"distance_Å": 1.6, "r²SCAN_eV": {"double_zeta": 7.135, "triple_zeta": 6.888, "quadruple_zeta": 6.818}, "triple_over_quadruple_in_%": 1.0}], "against_VASP": {"about": "How close VASP's PAW files can come. These are other runs than those above: r²SCAN without spin and with Fermi smearing of 0.3 eV, for the pair and its atoms, so that both codes treat spin and occupations alike. The values are free energies. VASP had its PBE-made files, a cubic box of 11 Å and the stated cutoff. Its error is against PySCF with all electrons, and includes those of its frozen cores, its overlapping spheres, its cutoff and its box, and that of PySCF's basis. The box's reached 3.5% in tests with Cs, at 3 eV. VASP's error is given as a percentage only where the all-electron repulsion is over 3 eV. A null is a run that didn't converge or finish, as VASP's may not where its spheres overlap far.", "values": [{"distance_Å": 1.1, "all_electrons_eV": 126.3, "VASP_eV": {"Se and Ir at 400 eV": 78.94, "Se_sv_GW and Ir_sv_GW at 900 eV": 142.4}, "error_in_%": {"Se and Ir at 400 eV": -37.5, "Se_sv_GW and Ir_sv_GW at 900 eV": 12.7}}, {"distance_Å": 1.2, "all_electrons_eV": 76.68, "VASP_eV": {"Se and Ir at 400 eV": 54.78, "Se_sv_GW and Ir_sv_GW at 900 eV": 82.43}, "error_in_%": {"Se and Ir at 400 eV": -28.6, "Se_sv_GW and Ir_sv_GW at 900 eV": 7.5}}, {"distance_Å": 1.3, "all_electrons_eV": 45.62, "VASP_eV": {"Se and Ir at 400 eV": 36.45, "Se_sv_GW and Ir_sv_GW at 900 eV": 47.59}, "error_in_%": {"Se and Ir at 400 eV": -20.1, "Se_sv_GW and Ir_sv_GW at 900 eV": 4.3}}, {"distance_Å": 1.4, "all_electrons_eV": 26.01, "VASP_eV": {"Se and Ir at 400 eV": 22.62, "Se_sv_GW and Ir_sv_GW at 900 eV": 26.69}, "error_in_%": {"Se and Ir at 400 eV": -13.0, "Se_sv_GW and Ir_sv_GW at 900 eV": 2.6}}, {"distance_Å": 1.5, "all_electrons_eV": 13.56, "VASP_eV": {"Se and Ir at 400 eV": 12.54, "Se_sv_GW and Ir_sv_GW at 900 eV": 13.8}, "error_in_%": {"Se and Ir at 400 eV": -7.6, "Se_sv_GW and Ir_sv_GW at 900 eV": 1.8}}, {"distance_Å": 1.6, "all_electrons_eV": 5.689, "VASP_eV": {"Se and Ir at 400 eV": 5.511, "Se_sv_GW and Ir_sv_GW at 900 eV": 5.764}, "error_in_%": {"Se and Ir at 400 eV": -3.1, "Se_sv_GW and Ir_sv_GW at 900 eV": 1.3}}, {"distance_Å": 1.8, "all_electrons_eV": -2.169, "VASP_eV": {"Se and Ir at 400 eV": -2.05, "Se_sv_GW and Ir_sv_GW at 900 eV": -2.169}}, {"distance_Å": 2.0, "all_electrons_eV": -4.721, "VASP_eV": {"Se and Ir at 400 eV": -4.645, "Se_sv_GW and Ir_sv_GW at 900 eV": -4.722}}, {"distance_Å": 2.2, "all_electrons_eV": -5.052, "VASP_eV": {"Se and Ir at 400 eV": -5.01, "Se_sv_GW and Ir_sv_GW at 900 eV": -5.051}}, {"distance_Å": 2.4, "all_electrons_eV": -4.52, "VASP_eV": {"Se and Ir at 400 eV": -4.487, "Se_sv_GW and Ir_sv_GW at 900 eV": -4.513}}]}, "run_times": ["a free atom's levels in PySCF, in r²SCAN and then Hartree–Fock, to choose its frozen core, 2 runs (1 atoms): 7 to 10 s each on 16 vCPUs (AMD EPYC).", "all-electron runs of a free atom in PySCF: a search of its configurations in r²SCAN, and then LDA, PBE0, ωB97M-V, Hartree–Fock, MP2 and CCSD(T), 2 runs (1 atoms): 16 to 340 s each on 16 vCPUs (AMD EPYC).", "all-electron runs of the pair at each distance in PySCF: a search of its configurations in r²SCAN, and then LDA, PBE0, ωB97M-V, Hartree–Fock, MP2 and CCSD(T) (2 atoms): 3,063 s on 32 vCPUs (AMD EPYC).", "a search of the pair's configurations, in all-electron Hartree–Fock in PySCF (2 atoms): 2,584 s on 32 vCPUs (AMD EPYC).", "all-electron runs of a free atom in PySCF, from each high-spin filling of its s and d orbitals: r²SCAN, LDA, PBE0, ωB97M-V, Hartree–Fock, MP2 and CCSD(T) (1 atoms): 779 s on 16 vCPUs (AMD EPYC).", "all-electron r²SCAN single points without spin in PySCF, of the pair and its atoms (2 atoms): 342 s on 16 vCPUs (AMD EPYC)."]}